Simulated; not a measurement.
{"formula": "Ba2IrO5", "space_group": "Pnma", "property": "Raman spectrum", "method": {"name": "harmonic modes at Γ, from force constants by displacements in r²SCAN, and Raman tensors by perturbation theory in PBEsol, with Placzek's formula for a powder's areas at 532 nm and 300 K, off resonance", "program": "The DFT code, with our own scripts for the modes, their symmetries and their areas", "known_error": "In our tests on 11 magnets with a gap, ten of them with a U, half of 62 measured Raman lines were met within 1.2%, and nine in ten within 3.8%."}, "notes": ["Strongest means of largest area. Widths aren't calculated, and a narrow line may stand taller.", "At third order the DFT code takes a magnet only in a GGA without a U, whose gap is usually far too narrow, and the response may then be several times too large. So the lines' areas, the permittivity and any longitudinal frequency are unsettled, and nothing that rests on them counts as a value.", "Only a few kinds of bond are examined in naming a mode's motion, so it may also stretch others.", "Scattering by magnons is left out.", "The values leave out spin–orbit coupling.", "The remaining notes are on the crystal's structure and ground state.", "With spin–orbit coupling a gap in r²SCAN is usually too narrow, so it needn't be nearer the real one than the gap without.", "The magnetic orders were compared without spin–orbit coupling, which is strong on Ir, and can change which is lowest.", "r²SCAN can choose the wrong magnetic order, or give one to a crystal that really has none."], "caution": "Some of these results are doubtful; see the notes after them.", "structure": {"cell": {"a": 7.348, "b": 5.684, "c": 11.553}, "sites": [["Ba", "4c", 0.0165, 0.25, 0.2128], ["Ba", "4c", 0.3358, 0.25, 0.9202], ["Ir", "4c", 0.3307, 0.25, 0.5637], ["O", "4a", 0, 0, 0], ["O", "4c", 0.2077, 0.25, 0.4127], ["O", "4c", 0.4752, 0.25, 0.6985], ["O", "8d", 0.1803, 0.0092, 0.6182]], "relaxed_in": "r²SCAN", "starting_structure": "a calculated one from the Alexandria database"}, "values": {"lines_allowed_by_symmetry": 42, "strongest_line_cm-1": null, "strongest_line_percent_of_area": null, "strongest_line_efficiency_1e-9_per_cm_per_sr": null, "total_efficiency_1e-9_per_cm_per_sr": null, "lines": [{"frequency_cm-1": 36, "symmetry": "B2g", "area_percent_of_strongest": null, "kinetic_energy_and_motion": "Ba 56%, O 24%, Ir 20%"}, {"frequency_cm-1": 55, "symmetry": "Ag", "area_percent_of_strongest": null, "kinetic_energy_and_motion": "Ba 80%"}, {"frequency_cm-1": 75, "symmetry": "Ag", "area_percent_of_strongest": null, "kinetic_energy_and_motion": "Ba 99%"}, {"frequency_cm-1": 76, "symmetry": "B3g", "area_percent_of_strongest": null, "kinetic_energy_and_motion": "Ba 84%"}, {"frequency_cm-1": 82, "symmetry": "B1g", "area_percent_of_strongest": null, "kinetic_energy_and_motion": "Ba 92%"}, {"frequency_cm-1": 83, "symmetry": "B2g", "area_percent_of_strongest": null, "kinetic_energy_and_motion": "Ba 90%"}, {"frequency_cm-1": 96, "symmetry": "Ag", "area_percent_of_strongest": null, "kinetic_energy_and_motion": "Ba 94%"}, {"frequency_cm-1": 100, "symmetry": "B1g", "area_percent_of_strongest": null, "kinetic_energy_and_motion": "Ba 69%, Ir 24%"}, {"frequency_cm-1": 102, "symmetry": "Ag", "area_percent_of_strongest": null, "kinetic_energy_and_motion": "Ba 76%, Ir 19%"}, {"frequency_cm-1": 108, "symmetry": "B3g", "area_percent_of_strongest": null, "kinetic_energy_and_motion": "Ba 93%"}, {"frequency_cm-1": 116, "symmetry": "B2g", "area_percent_of_strongest": null, "kinetic_energy_and_motion": "Ba 68%, Ir 22%"}, {"frequency_cm-1": 129, "symmetry": "Ag", "area_percent_of_strongest": null, "kinetic_energy_and_motion": "Ir 45%, O 30%, Ba 25%"}, {"frequency_cm-1": 132, "symmetry": "B2g", "area_percent_of_strongest": null, "kinetic_energy_and_motion": "Ba 77%"}, {"frequency_cm-1": 138, "symmetry": "B2g", "area_percent_of_strongest": null, "kinetic_energy_and_motion": "Ba 79%, Ir 16%"}, {"frequency_cm-1": 148, "symmetry": "B3g", "area_percent_of_strongest": null, "kinetic_energy_and_motion": "Ir 50%, O 27%, Ba 22%"}, {"frequency_cm-1": 151, "symmetry": "B1g", "area_percent_of_strongest": null, "kinetic_energy_and_motion": "Ir 38%, Ba 37%, O 25%"}, {"frequency_cm-1": 166, "symmetry": "B2g", "area_percent_of_strongest": null, "kinetic_energy_and_motion": "Ir 60%, Ba 24%, O 16%"}, {"frequency_cm-1": 168, "symmetry": "Ag", "area_percent_of_strongest": null, "kinetic_energy_and_motion": "Ir 60%, Ba 24%, O 16%"}, {"frequency_cm-1": 189, "symmetry": "B1g", "area_percent_of_strongest": null, "kinetic_energy_and_motion": "O 98%"}, {"frequency_cm-1": 199, "symmetry": "B3g", "area_percent_of_strongest": null, "kinetic_energy_and_motion": "O 94%"}, {"frequency_cm-1": 243, "symmetry": "B2g", "area_percent_of_strongest": null, "kinetic_energy_and_motion": "O 65%, Ir 32%"}, {"frequency_cm-1": 246, "symmetry": "Ag", "area_percent_of_strongest": null, "kinetic_energy_and_motion": "O 75%, Ir 23%"}, {"frequency_cm-1": 251, "symmetry": "B3g", "area_percent_of_strongest": null, "kinetic_energy_and_motion": "O 99%"}, {"frequency_cm-1": 264, "symmetry": "B1g", "area_percent_of_strongest": null, "kinetic_energy_and_motion": "O 94%"}, {"frequency_cm-1": 306, "symmetry": "Ag", "area_percent_of_strongest": null, "kinetic_energy_and_motion": "O 94%"}, {"frequency_cm-1": 312, "symmetry": "B2g", "area_percent_of_strongest": null, "kinetic_energy_and_motion": "O 95%"}, {"frequency_cm-1": 324, "symmetry": "B1g", "area_percent_of_strongest": null, "kinetic_energy_and_motion": "O 84%, Ir 15%"}, {"frequency_cm-1": 329, "symmetry": "B3g", "area_percent_of_strongest": null, "kinetic_energy_and_motion": "O 87%"}, {"frequency_cm-1": 335, "symmetry": "B3g", "area_percent_of_strongest": null, "kinetic_energy_and_motion": "O 96%"}, {"frequency_cm-1": 339, "symmetry": "B1g", "area_percent_of_strongest": null, "kinetic_energy_and_motion": "O 99%"}, {"frequency_cm-1": 370, "symmetry": "Ag", "area_percent_of_strongest": null, "kinetic_energy_and_motion": "O 93%"}, {"frequency_cm-1": 376, "symmetry": "B2g", "area_percent_of_strongest": null, "kinetic_energy_and_motion": "O 94%"}, {"frequency_cm-1": 383, "symmetry": "Ag", "area_percent_of_strongest": null, "kinetic_energy_and_motion": "O 93%"}, {"frequency_cm-1": 403, "symmetry": "B2g", "area_percent_of_strongest": null, "kinetic_energy_and_motion": "O 94%"}, {"frequency_cm-1": 533, "symmetry": "B2g", "area_percent_of_strongest": null, "kinetic_energy_and_motion": "O 94%; stretches Ir–O"}, {"frequency_cm-1": 535, "symmetry": "Ag", "area_percent_of_strongest": null, "kinetic_energy_and_motion": "O 95%; stretches Ir–O"}, {"frequency_cm-1": 634, "symmetry": "Ag", "area_percent_of_strongest": null, "kinetic_energy_and_motion": "O 92%; stretches Ir–O"}, {"frequency_cm-1": 635, "symmetry": "B1g", "area_percent_of_strongest": null, "kinetic_energy_and_motion": "O 91%; stretches Ir–O"}, {"frequency_cm-1": 636, "symmetry": "B3g", "area_percent_of_strongest": null, "kinetic_energy_and_motion": "O 91%; stretches Ir–O"}, {"frequency_cm-1": 672, "symmetry": "B2g", "area_percent_of_strongest": null, "kinetic_energy_and_motion": "O 93%; stretches Ir–O"}, {"frequency_cm-1": 732, "symmetry": "B2g", "area_percent_of_strongest": null, "kinetic_energy_and_motion": "O 96%; stretches Ir–O"}, {"frequency_cm-1": 732, "symmetry": "Ag", "area_percent_of_strongest": null, "kinetic_energy_and_motion": "O 97%; stretches Ir–O"}], "optical_modes_by_where_symmetry_allows_them": {"Raman": "13Ag + 8B1g + 13B2g + 8B3g", "infrared": "15B1u + 10B2u + 15B3u", "neither Raman nor infrared": "11Au"}, "mean_electronic_permittivity_in_PBEsol": null}, "ground_state": {"method": "r²SCAN", "program": "dft", "energy_above_hull_meV_per_atom": 0, "magnetic_order": "antiferromagnetic"}, "notes_on_the_results": {"notes": ["Those differ slightly, which adds to the error of any difference between the runs, and can by itself fail a check.", "Its lines under 50 cm⁻¹ aren't counted among the strongest, in the shares or in the efficiencies. They lie close to the laser's own line, and their areas go nearly as the inverse square of an unsure frequency. As calculated, and in percent of the strongest line above 50 cm⁻¹, the area is under 1 at 36 cm⁻¹.", "By the unsettled areas, the line of largest area above 50 cm⁻¹, at 102 cm⁻¹ and of symmetry Ag, has an efficiency of 36346 × 10⁻⁹ per cm and steradian, and 24% of the area of all the lines above 50 cm⁻¹. Together, they have 154489 × 10⁻⁹ per cm and steradian.", "In the vibration at 102 cm⁻¹, with the largest move of an atom taken as 0.1 Å, the first-order changes of length include −0.01 to +0.03 Å for Ir–O (1.87 to 2.03 Å long, and changing most at 2.03) and −0.09 to +0.11 Å for Ba–O (2.69 to 2.99 Å long, and changing most at 2.70).", "For the three strongest lines above 50 cm⁻¹ by the unsettled areas, the sites with at least 15% of the kinetic energy are: Ba1 (61%), Ir (19%) and Ba2 (15%) in the Ag line at 102 cm⁻¹; O4 (69%) and O3 (21%) in the Ag line at 732 cm⁻¹; O2 (51%), O3 (21%) and Ir (15%) in the B1g line at 324 cm⁻¹. An element's sites are numbered in the structure's order.", "With a least direct gap of only 0.37 eV in PBEsol, the Raman strengths are rough, and in our test a gap of 1.2 eV gave ZnO the wrong strongest line. They grow fast as a gap narrows, so any error in the gap shows in them, and a laser of 2.33 eV that is near the real gap, or above it, gives other strengths, by resonance.", "A separate calculation of its harmonic spectrum, by frozen waves, found no imaginary mode at its own wavevectors.", "The remaining notes are on the crystal's structure and ground state.", "The ground state's band edges weren't searched for again with spin–orbit coupling, so its gap with that may be too wide.", "Without a U, the gap in r²SCAN of a compound with moments on an open d shell can be several times too narrow."]}, "run_times": {"this_property": ["r²SCAN finite-difference Γ-point phonons with their ground state (32 atoms, 48 k-points, spin-polarised): 59 min on 16 vCPUs (AMD EPYC).", "r²SCAN finite-difference Γ-point phonons with their ground state (32 atoms, 180 k-points, spin-polarised): 2.3 min on one H100 GPU.", "PBEsol single point (32 atoms, 24 k-points, spin-polarised): 52 s on 4 vCPUs (Intel Xeon).", "PBEsol single point (32 atoms, 80 k-points, spin-polarised): 26 s on 16 vCPUs (AMD EPYC).", "PBEsol DFPT Raman tensors and χ⁽²⁾ with their ground state (32 atoms, 24 k-points, 192-point k-mesh for the field's response in a reduced basis, spin-polarised): 54 min on 16 vCPUs (AMD EPYC).", "PBEsol single point with band energies, 3 runs (32 atoms, 80 k-points, spin-polarised): from 25 s (bands at 13 k-points) to 54 s (bands at 71 k-points) on 16 vCPUs (AMD EPYC), summing to 1.9 min.", "Together these used 31 vCPU-hours and 2.3 min of an H100."]}}